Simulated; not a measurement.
{"formula": "ZrS2", "space_group": "P6_3/mmc", "property": "effective masses", "method": {"name": "r²SCAN+rVV10 without spin–orbit coupling or phonons, as the bare bands' conductivity masses, averaged over each edge's carriers at 300 K", "program": "The DFT code and BoltzTraP2 26.3.1", "known_error": "In our tests against HSE06 with spin–orbit coupling, r²SCAN's mean masses were 8% off for the electrons of 12 semiconductors and 13% off for the holes of nine, which were mostly too light."}, "notes": ["A carrier's mass is the harmonic mean over directions.", "The distance to the next band is the least at one k-point, among the states within 0.1 eV of the edge.", "Coordinates of k are in the reciprocal axes of the conventional cell.", "The remaining notes are on the crystal's structure and ground state.", "The gap in r²SCAN+rVV10 is typically 20 to 30% too narrow, by our tests."], "caution": "The crystal's structure or ground state is in some doubt; see the notes after the results.", "structure": {"cell": {"a": 3.675, "c": 12.84}, "sites": [["Zr", "2a", 0, 0, 0], ["S", "4f", "1/3", "2/3", 0.1122]], "relaxed_in": "r²SCAN+rVV10", "starting_structure": "a calculated one from the Alexandria database"}, "values": {"electron_mass_mₑ": 0.59, "electron_masses_by_direction_mₑ": {"in the ab plane": 0.52, "along c": 0.82}, "electron_density_of_states_mass_mₑ": 1.5, "effective_density_of_conduction_states_at_300_K_per_cm3": 4.8e+19, "conduction_bottom_at": "M", "distance_to_the_next_conduction_band_eV": 0.24, "hole_mass_mₑ": 0.72, "hole_masses_by_direction_mₑ": {"in the ab plane": 1.3, "along c": 0.38}, "hole_density_of_states_mass_mₑ": 3.3, "effective_density_of_valence_states_at_300_K_per_cm3": 1.5e+20, "valence_top_at": "near k = (0.1, 0.1, 0)", "distance_to_the_next_valence_band_eV": 0.36}, "ground_state": {"method": "r²SCAN+rVV10", "program": "dft", "energy_above_hull_meV_per_atom": 26, "magnetic_order": "none"}, "notes_on_the_results": {"notes": ["The remaining notes are on the crystal's structure and ground state.", "The crystal lies 26 meV per atom above another structure of this formula, in space group P-3m1."]}, "run_times": {"this_property": ["r²SCAN+rVV10 single point with band energies, 2 runs (6 atoms, 72 k-points): 5 s (bands at 48 k-points) and 6 s (bands at 1 k-point) on 4 vCPUs (AMD EPYC).", "r²SCAN+rVV10 single point with band energies, 4 runs (6 atoms, 72 k-points): from 7 s (bands at 248 k-points) to 10 s (bands at 320 k-points) on 16 vCPUs (AMD EPYC), summing to 35 s.", "BoltzTraP2, band interpolation and Boltzmann transport (6 atoms, 7 bands, 431 irreducible k-points): 13 s on 4 vCPUs (Intel Xeon).", "Together these used 11 vCPU-minutes."]}}